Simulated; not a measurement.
{"formula": "SrCuAu4In2", "space_group": "R-3m", "property": "Bader charges", "method": {"name": "r²SCAN, with Bader's analysis of the density", "program": "our DFT code", "known_error": "In our tests on over 100 crystals, our DFT code's and VASP's mean charges of an element differed by 0.01 e in the median, and by about 0.3 e at most, in perchlorates, where our DFT code's match a calculation with all the electrons."}, "notes": ["Sites are numbered by element in the order of the structure's list, and are given only where an element's atoms differ by 0.05 e or more.", "A Bader charge is not an oxidation state: in a salt it's usually smaller, and in an alloy it also counts how the atoms share the space.", "Our own script averages the atoms' charges, and gives any maximum of the density on a bond between two like atoms of a non-metal or metalloid to those atoms.", "Electrons between the atoms, as in an electride, count as an atom's unless the density has a maximum there.", "The values leave out spin–orbit coupling."], "structure": {"cell": {"a": 4.575, "c": 28.304}, "sites": [["Sr", "3a", 0, 0, 0], ["Cu", "3b", 0, 0, 0.5], ["Au", "6c", 0, 0, 0.14], ["Au", "6c", 0, 0, 0.4029], ["In", "6c", 0, 0, 0.2401]], "relaxed_in": "r²SCAN", "starting_structure": "a calculated one from the Alexandria database"}, "values": {"mean_charges_e": {"Sr": 1.46, "Cu": 0.33, "Au": -0.78, "In": 0.67}, "charges_of_unlike_sites_e": {"Au1": -0.54, "Au2": -1.02}, "mean_basin_volumes_Å3": {"Sr": 19.8, "Cu": 12.0, "Au": 25.3, "In": 19.1}}, "ground_state": {"method": "r²SCAN", "program": "our DFT code", "energy_above_hull_meV_per_atom": 81, "magnetic_order": "none"}, "run_times": {"this_property": ["Our DFT code, r²SCAN single point with Bader charges (8 atoms, 578 k-points): 54 s on 4 vCPUs (Intel Xeon)."]}}